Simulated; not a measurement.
{"series": "HfO2 with n Ca on cation sites and n anion vacancies, in a cell of 32 formula units, as a (111) film at +2% strain", "what_changes": "the number n", "about": "These values are gathered from the members' own records, and the series may have further members that aren't given here. A pair of members is compared in the methods that have both. The methods disagree on it if two put it in opposite orders, each by more than any stated margin, and it's otherwise too close to tell if one is within that margin. Signs are counted likewise. A percentage is null where the mean size is within the margin. Agreement between methods doesn't show that they're right.", "quantities": [{"quantity": "the monoclinic (P2₁/c) phase's energy over that of the polar phase in the film's named orientation, in meV per formula unit"}, {"quantity": "the tetragonal (P4₂/nmc) phase's energy over that of the polar phase in the film's named orientation, in meV per formula unit"}, {"quantity": "the best-oriented polar phase's energy over that of the polar phase in the film's named orientation, in meV per formula unit"}, {"quantity": "the polar phase's gap, in eV", "methods_and_checks": ["DFT, from structures that the learned potential PET-MAD proposed. Each semilocal functional has its own relaxations, and any other method is a single point on those of r²SCAN+rVV10. A film is a bulk cell, strained from its own composition's stress-free polar phase. The gap counts a defect's level. The nearest checks against measurements follow. The HSE06 gap, against a film of Hf0.5Zr0.5O2: 6% too high on 1 value (mark 10%). This met our marks."], "agreement": {"margin": 0.03, "all methods": {"on_each_pair's_order": {"agree": 2, "disagree": 0, "too_close_to_tell": 1}}}}, {"quantity": "the barrier to uniform reversal by the tetragonal structure, in meV per formula unit"}, {"quantity": "the barrier to uniform reversal across the cation planes, in meV per formula unit"}, {"quantity": "the barrier on the lowest free path found, in meV per formula unit"}, {"quantity": "the polarisation that reverses by the tetragonal structure, in μC/cm²", "methods_and_checks": ["DFT, from structures that the learned potential PET-MAD proposed. Each semilocal functional has its own relaxations, and any other method is a single point on those of r²SCAN+rVV10. A film is a bulk cell, strained from its own composition's stress-free polar phase. The nearest checks against measurements follow, for r²SCAN+rVV10. The polarisation by the tetragonal route, against spontaneous ones inferred from Y-doped HfO2 films: 12% off on 3 values (mark 20%). This met our marks. That polarisation, against √3 times the remanent one of (111) HfO2 films with Ce, Y or Zr: 2.1 times as large on 5 values (mark 20%); the changes are 46% off; 2 of 2 go the right way. This missed our marks. A remanent value counts only the part of a film that is polar and switches."], "agreement": {"margin": 0.3, "all methods": {"on_each_pair's_order": {"agree": 3, "disagree": 0}}}}, {"quantity": "the polarisation that reverses across the cation planes, in μC/cm²", "methods_and_checks": ["DFT, from structures that the learned potential PET-MAD proposed. Each semilocal functional has its own relaxations, and any other method is a single point on those of r²SCAN+rVV10. A film is a bulk cell, strained from its own composition's stress-free polar phase. The nearest checks against measurements follow, for r²SCAN+rVV10. The polarisation by the tetragonal route, against spontaneous ones inferred from Y-doped HfO2 films: 12% off on 3 values (mark 20%). This met our marks. That polarisation, against √3 times the remanent one of (111) HfO2 films with Ce, Y or Zr: 2.1 times as large on 5 values (mark 20%); the changes are 46% off; 2 of 2 go the right way. This missed our marks. A remanent value counts only the part of a film that is polar and switches."], "agreement": {"margin": 0.3, "all methods": {"on_each_pair's_order": {"agree": 3, "disagree": 0}}}}]}